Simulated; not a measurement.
{"formula": "Rb2Sc2PaSe6", "space_group": "C2/m", "property": "orbital make-up of the electronic states", "method": {"name": "r²SCAN+rVV10, with Löwdin's projections of the states", "program": "our DFT code", "known_error": "In our tests on 61 crystals, our DFT code and VASP agreed within 0.05 eV on a centre and 1 point on a share nine times in ten, but another choice of orbitals often changes a share by 10 to 60% of itself, and typically moves a centre by 0.1 eV, or by 0.3 for an early metal's d and 0.7 for a metal's p."}, "notes": ["Our DFT code projects the states on free atoms' orbitals, made orthogonal by Löwdin's method, and our own script averages over energy, so counts and shares are approximate.", "A shell's centre is the mean energy of the middle 80% of its filled states, over all its element's atoms, and its marks are the means around their 10% and 90% points. Its count includes its share of the bonds, so a formally empty shell has one too.", "Energies are from the valence-band top, and states are counted down to −12 eV, or −17 for Rb 4p, Sc 3d, Pa 6d and Se 4p. A shell may have gaps between its marks, so its centre is a mean and needn't be a level. Weight in a distant band can pull a mark far out, and the centre too.", "In reality the 5f states of Pa are much changed by spin–orbit coupling and by correlation, which are left out, so their figures are only a rough guide.", "The shares of the highest filled and the lowest empty state are means over any states that are degenerate with them. Those within 0.3 eV can differ, since a flatter band nearby can outweigh that state.", "The rest of the states lies in shells that aren't named, such as most elements' outer s, or in no orbital, as between the atoms. Most metals' empty p shells aren't projected on, so their neighbours' counts and shares take in part of that weight.", "The d shells of Sc and Pa are wide enough to take in part of the neighbours' states, so their weight in the filled states can be too high.", "These states are calculated without spin–orbit coupling, which would split Rb 4p and Se 4p.", "The remaining notes are on the crystal's structure and ground state.", "Few compounds of Pa have been made, so a missing competing phase is likelier than usual.", "A partly filled 5f shell has several states in r²SCAN, and a calculation can end in one that is up to 0.1 eV per atom above the lowest, with another gap and another ranking of the magnetic orders.", "r²SCAN puts the filled 5f levels of protactinium too high and the empty ones too low, so the real gap may be much wider than r²SCAN's.", "With spin–orbit coupling a gap in r²SCAN+rVV10 is usually too narrow, so it needn't be nearer the real one than the gap without.", "r²SCAN+rVV10 can choose the wrong magnetic order, or give one to a crystal that really has none."], "caution": "The crystal's structure or ground state is in some doubt; see the notes after the results.", "values": {"filled_shells": {"Rb 4p": {"electrons_per_atom": 6.0, "centre_eV": -12.14, "lower_mark_eV": -12.6, "upper_mark_eV": -12.0}, "Sc 3d": {"electrons_per_atom": 1.6, "centre_eV": null, "lower_mark_eV": null, "upper_mark_eV": -2.5}, "Pa 6d": {"electrons_per_atom": 2.4, "centre_eV": null, "lower_mark_eV": null, "upper_mark_eV": -2.9}, "Pa 5f": {"electrons_per_atom": 1.8, "centre_eV": -1.09, "lower_mark_eV": -3.2, "upper_mark_eV": 0.0}, "Se 4p": {"electrons_per_atom": 4.7, "centre_eV": -3.24, "lower_mark_eV": -4.5, "upper_mark_eV": -2.2}}, "shares_within_0.3_eV_of_the_valence_band_top_percent": {"Pa 5f": 96, "Sc 3d": 2, "Se 4p": 1, "the rest": 1}, "shares_within_0.3_eV_of_the_conduction_band_bottom_percent": {"Sc 3d": 52, "Pa 5f": 25, "Pa 6d": 10, "Se 4p": 6, "the rest": 7}, "shares_of_the_highest_filled_state_percent": {"Pa 5f": 100}, "shares_of_the_lowest_empty_state_percent": {"Sc 3d": 57, "Pa 6d": 23, "Se 4p": 9, "the rest": 10}, "other_spins_edge_below_the_valence_band_top_eV": 1.61, "other_spins_edge_above_the_conduction_band_bottom_eV": 0.08, "top_and_bottom_have_opposite_spins": false}, "structure": {"cell": {"a": 6.933, "b": 12.086, "c": 8.367, "beta": 105.8}, "sites": [["Rb", "4g", 0, 0.1642, 0], ["Sc", "4h", 0, 0.3331, 0.5], ["Pa", "2c", 0, 0, 0.5], ["Se", "4i", 0.2857, 0, 0.3103], ["Se", "8j", 0.2349, 0.1727, 0.6892]], "relaxed_in": "r²SCAN+rVV10", "starting_structure": "a calculated one from the Alexandria database"}, "ground_state": {"method": "r²SCAN+rVV10", "program": "our DFT code", "energy_above_hull_meV_per_atom": 0, "magnetic_order": "ferromagnetic", "kind_of_order_is_decided_in_this_method": false}, "notes_on_the_results": {"notes": ["Part of Sc 3d lies far down, among the s bands, which pull its lower mark down to −8.8 eV, and can pull its centre too, which comes out at −3.43 eV, so neither is given as a value.", "Part of Pa 6d lies far down, among the s bands, which pull its lower mark down to −13.5 eV, and can pull its centre too, which comes out at −5.16 eV, so neither is given as a value.", "The highest energy at which Rb 4p holds most of the states is −11.84 eV, and the next band begins 6.70 eV above that.", "The remaining notes are on the crystal's structure and ground state.", "The ground state's moments on protactinium are the spins alone, without the orbital moments that spin–orbit coupling brings. The real moments on protactinium, and their order, may be quite different, or they may vanish.", "The magnetic order is undecided, since the lowest states are too close to rank with confidence."]}, "run_times": {"this_property": ["Our DFT code, r²SCAN+rVV10 single point with density of states (11 atoms, 100 k-points, 700-point k-mesh for the density of states, spin-polarised): 2.2 min on 16 vCPUs (Intel Xeon)."]}}